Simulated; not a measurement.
{"formula": "Rb2PdI2Br4", "space_group": "I4/mmm", "property": "electronic permittivity and Born charges", "method": {"name": "HSE06 perturbation theory, with the ions held, on the structure from r²SCAN+rVV10", "program": "dft", "known_error": "In our tests of HSE06 on 19 crystals without moments, the electronic permittivity was typically 2% from the measured one, and at worst 35% too low."}, "notes": ["The indices and the reflectance, at normal incidence, hold well below the gap and above the vibrations, and the polarisability is by Clausius and Mossotti's relation. A single permittivity is a mean over directions, and the single index and the reflectance follow from the mean electronic permittivity. The principal indices are listed lowest first, and the birefringence is their spread.", "Tensors have x along a and y in the plane of a and b, and a Born tensor is that of the atom at its site's listed position, with a row for each direction of the field.", "The structure's stability wasn't tested in HSE06.", "The values leave out spin–orbit coupling.", "The remaining notes are on the crystal's structure and ground state.", "With spin–orbit coupling a gap in r²SCAN+rVV10 is usually too narrow, so it needn't be nearer the real one than the gap without."], "caution": "Some of these results are doubtful; see the notes after them.", "values": {"electronic_permittivity": 7.47, "refractive_index": 2.73, "principal_refractive_indices": [2.088, 2.088, 3.702], "birefringence": 1.614, "reflectance_below_the_gap": 0.216, "electronic_polarisability_Å3_per_formula_unit": 49.0, "electronic_permittivity_tensor": [[4.36, 0, 0], [0, 4.36, 0], [0, 0, 13.7]], "born_charges_e": [{"site": "Rb", "mean": 1.35, "tensor": [[1.39, 0, 0], [0, 1.39, 0], [0, 0, 1.25]]}, {"site": "Pd", "mean": -0.59, "tensor": [[1.71, 0, 0], [0, 1.71, 0], [0, 0, -5.18]]}, {"site": "I", "mean": 0.89, "tensor": [[-0.42, 0, 0], [0, -0.42, 0], [0, 0, 3.51]]}, {"site": "Br", "mean": -0.97, "tensor": [[-0.92, -0.53, 0], [-0.53, -0.92, 0], [0, 0, -1.08]]}]}, "structure": {"cell": {"a": 8.266, "c": 8.796}, "sites": [["Rb", "4d", 0, 0.5, 0.25], ["Pd", "2a", 0, 0, 0], ["I", "4e", 0, 0, 0.3364], ["Br", "8h", 0.2101, 0.2101, 0]], "relaxed_in": "r²SCAN+rVV10", "starting_structure": "a measured one from the Crystallography Open Database"}, "ground_state": {"method": "r²SCAN+rVV10", "program": "dft", "energy_above_hull_meV_per_atom": 7, "magnetic_order": "none"}, "notes_on_the_results": {"notes": ["The field's first k-mesh was too coarse, so HSE06's response is from a finer one. The DFT code puts the error of ε∞ from its k-points at 0.35, or 4.7% of its mean, which is within the 5% that we allow.", "Where the gap without exact exchange is narrow or closed, as it is here, HSE06's electronic permittivity can be far off.", "The remaining notes are on the crystal's structure and ground state.", "Its volume ends 6% smaller than in the measured structure from which it began, which is beyond the usual error.", "In r²SCAN+rVV10, a gap as narrow as this crystal's is often half the real one, or less."]}, "run_times": {"this_property": ["HSE06 single point (9 atoms, 3×3×3 k-mesh): 9 s on 16 vCPUs (AMD EPYC).", "HSE06 DFPT permittivity and Born charges with their ground state, 2 runs (9 atoms, 10×10×10 k-mesh for the field's response in a reduced basis, 2×2×2 k-mesh for the exact exchange in that response): 12 min (3×3×3 k-mesh) and 16 min (5×5×5 k-mesh) on 32 vCPUs.", "Together these used 15 vCPU-hours."]}}